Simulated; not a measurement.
{"title": "Diffusion of H through ZrN, as an interstitial", "series": ["H in conducting nitrides, between the sites", "Light impurities in ZrN, between the sites"], "method": "Plane-wave PAW DFT in VASP 6.6.1, in a neutral periodic cell of the ideal crystal, of fixed size, with no spin–orbit coupling. The supercells have no spin, though PBEsol tested the guest's main structures for a moment. The learned potentials PET-OMat-S 1.0 and PET-MAD-S 1.6 proposed structures and shaped the optimiser's steps, and give none of the values. r²SCAN relaxed them with quicker settings: a coarse 2×2×2 k-mesh, a smearing of 0.2 eV, a cutoff of 400 eV, and softer PAW datasets, some with fewer semicore shells. Those also gave the guest's force constants, by central differences with the host held still. Its final energies are single points at 500 eV, with the recommended or harder datasets, on a 6×6×6 mesh in the coarse mesh's density (Harris's energy), extrapolated from a smearing of 0.1 eV to none. For those each structure was given any symmetry that it had within 0.1 Å, and stretched to those datasets' lattice, which was relaxed at 800 eV. r²SCAN+rVV10, PBEsol and RPBE gave single points at those structures on the coarse mesh, stretched to each one's own lattice (for r²SCAN+rVV10 only to first order, by the pressure), and take r²SCAN's correction for the mesh and its force constants. Each relaxed its own gases and elements.", "search": "Between them the potentials found 9 forms and tried 28 paths. r²SCAN's runs on those that could matter numbered 3 for single points, 1 for relaxations and 2 for searches for saddles. Each new saddle that converged was followed down to its ends. Twenty random cases were searched again, harder and from another seed but with the same potentials. They gave no path that was over 0.02 eV (1%) lower. The guest may push out a host atom that stays near, but the crystal has no other defect. In a real film, grain boundaries are often much faster than the lattice.", "definitions": "A migration barrier is the highest saddle of the lowest path found on which the guest can travel without end in those directions, over its lowest form. Directions are on the conventional cell's three axes. The diffusivity is a lone interstitial's, from harmonic transition-state theory for each hop found, summed over the crystal's network of them. It counts only the guest's own vibrations, and leaves out the host's, tunnelling, recrossing, expansion, melting and changes of phase. The theory fails where a barrier is under a few kT, and an error of 0.1 eV is 0.75 decades at 400 °C. The activation energy and D₀ are those of the tangent to ln D against 1/kT. The permeability is the interstitials' steady flux times a film's thickness, with 1 bar of each named gas on one side and no guest on the other. It assumes a dilute solution, surfaces in equilibrium with the gases, and that no compound of the guest forms, so under a reactive gas it's only a coefficient, to be scaled down to the guest's real activity. A relaxation volume is the defect's swelling of the crystal at a fixed shape: the rise in the cell's pressure times its volume, over the bulk modulus for an even scaling of the perfect crystal. A free crystal's can differ much where the crystal is anisotropic or its atoms shift under pressure, and a small one even in sign. The strain energy is roughly what the even swelling would release, and hasn't been taken off.", "known_errors": "The main method was set against measurements of hydrogen in compounds: 1 of its activation energies was off by 22% (0.10 eV too high). That had too few cases for a verdict. Any other quantity here is unchecked. In tests, a still finer mesh moved barriers by up to 0.04 eV (3%) in eight cases, harder datasets at 600 eV by up to 0.01 eV (1%) in six, and a self-consistent density by as much in five. The fine mesh's own correction can be 0.2 eV (about 10%), so the path that the coarse one chose may not be quite the lowest. The cell's size wasn't tested. Relaxation volumes come from the coarse mesh, and were up to 12% off for five interstitials, and probably about 20% for copper's vacancy, though one doubtful test gave 50%. A hop that seemed to lie well under the highest had only one single point, which can miss its top.", "host": {"name": "ZrN", "structure": "rock salt", "space_group": "Fm-3m (225)", "r²SCAN lattice constants, Å": [4.586, 4.586, 4.586], "r²SCAN bulk modulus, under a uniform stretch with no relaxation, GPa": 263, "supercell": "128 sites, about 13 Å or more from their images", "formation energy, eV per atom": {"r²SCAN": -1.94, "r²SCAN+rVV10": -2.03, "PBEsol": -1.94, "RPBE": -1.55}, "r²SCAN mean Bader charges, e": {"Zr": 1.96, "N": -1.96}}, "traps": "In r²SCAN, the N vacancy binds this guest by 1.87 eV. In r²SCAN, the Zr vacancy binds this guest by 0.66 eV. Such traps lower the effective diffusivity, but not the steady permeation by interstitials.", "values": {"migration barrier in all three dimensions, eV": {"static": {"r²SCAN": 1.34, "r²SCAN+rVV10": 1.35, "PBEsol": 1.12, "RPBE": 1.13}, "with zero-point energies": {"r²SCAN": 1.31, "r²SCAN+rVV10": 1.33, "PBEsol": 1.14, "RPBE": 1.14}}, "agreement": "r²SCAN, r²SCAN+rVV10, PBEsol and RPBE put the lowest static barrier from 1.12 to 1.35 eV, a spread of 17% of r²SCAN's value.", "diffusivity": {"log₁₀ D, with D in m²/s": {"100 °C": {"r²SCAN": -23.9, "r²SCAN+rVV10": -24.2, "PBEsol": -21.5, "RPBE": -21.5}, "400 °C": {"r²SCAN": -15.7, "r²SCAN+rVV10": -15.8, "PBEsol": -14.4, "RPBE": -14.4}, "800 °C": {"r²SCAN": -11.9, "r²SCAN+rVV10": -12.0, "PBEsol": -11.1, "RPBE": -11.1}}, "activation energy at 400 °C, eV": {"r²SCAN": 1.37, "r²SCAN+rVV10": 1.39, "PBEsol": 1.18, "RPBE": 1.19}, "log₁₀ D₀ at 400 °C, with D₀ in m²/s": {"r²SCAN": -5.4, "r²SCAN+rVV10": -5.4, "PBEsol": -5.6, "RPBE": -5.5}}, "r²SCAN's diffusivity of deuterium over that of H": {"100 °C": 0.88, "400 °C": 0.85, "800 °C": 0.78}, "log₁₀ of the permeability, in atoms m⁻¹ s⁻¹": {"under H₂": {"100 °C": {"r²SCAN": -18.2, "r²SCAN+rVV10": -18.1, "PBEsol": -15.4, "RPBE": -17.9}, "400 °C": {"r²SCAN": -1.3, "r²SCAN+rVV10": -1.2, "PBEsol": 0.2, "RPBE": -1.1}, "800 °C": {"r²SCAN": 6.6, "r²SCAN+rVV10": 6.6, "PBEsol": 7.4, "RPBE": 6.6}}}}, "the lowest form, in r²SCAN": {"form": "The guest lies 1.99 Å from the nearest site, which is one of N.", "guest's nearest atoms' distances, Å": {"Zr": [1.96, 1.96, 1.96, 1.96], "N": [2.12, 2.12, 2.12, 2.12]}, "guest's Bader charge, e": -0.51, "guest's Bader volume, Å³": 3.6, "quanta of the guest's vibrations, meV": [170, 170, 170], "relaxation volume, Å³": 3.0, "strain energy of the fixed cell, eV": 0.0, "atoms around the guest (x y z from it, Å)": "Zr -1.13 -1.13 1.13; Zr -1.13 1.13 -1.13; Zr 1.13 -1.13 -1.13; Zr 1.13 1.13 1.13; N -1.23 -1.23 -1.23; N -1.23 1.23 1.23; N 1.23 -1.23 1.23; N 1.23 1.23 -1.23"}, "the highest saddle for travel in all three dimensions, in r²SCAN": {"on a hop in which": "the guest moves 2.29 Å", "form": "The guest lies 1.62 Å from the nearest site, which is one of Zr.", "guest's nearest atoms' distances, Å": {"Zr": [1.7, 1.7], "N": [1.87, 1.87]}, "guest's Bader charge, e": -0.44, "guest's Bader volume, Å³": 3.8, "quanta of the guest's vibrations across the path, meV": [123, 332], "relaxation volume, Å³": 5.0, "strain energy of the fixed cell, eV": 0.01, "atoms around the guest (x y z from it, Å)": "Zr -1.20 -1.20 0.00; Zr 1.20 1.20 0.00; N -1.33 1.33 0.00; N 1.33 -1.33 0.00; Zr -1.15 1.15 2.28; Zr 1.15 -1.15 2.28; Zr -1.15 1.15 -2.28; Zr 1.15 -1.15 -2.28; N -1.15 -1.15 -2.29; N 1.15 1.15 2.29; N 1.15 1.15 -2.29; N -1.15 -1.15 2.29"}, "path": {"about": "These hops can be repeated without end, with any steps between forms that differ by under 0.35 Å, which are taken to have no barrier and aren't listed. Energies here are r²SCAN's with the quicker settings, which can be 0.1 eV or more off, over form A, which is the lowest. A form with no energy wasn't fully relaxed in DFT, and its shape may be a learned potential's.", "forms": {"A": {"energy, eV": 0.0, "form": "The guest lies 1.99 Å from the nearest site, which is one of N.", "guest's nearest atoms' distances, Å": {"Zr": [1.96, 1.96, 1.96, 1.96], "N": [2.12, 2.12, 2.12, 2.12]}}}, "hops": [{"from": "A", "to": "A", "in which": "the guest moves 2.29 Å", "top, eV": 1.33}]}, "run_times": ["a perfect crystal, relaxed in r²SCAN in VASP, 3 runs (2 atoms): 53 to 218 s each on 32 vCPUs (AMD EPYC).", "a perfect crystal, relaxed in PBEsol in VASP, 2 runs (2 atoms): 59 to 96 s each on 32 vCPUs (AMD EPYC).", "a perfect crystal, relaxed in RPBE in VASP, 2 runs (2 atoms): 71 to 82 s each on 32 vCPUs (AMD EPYC).", "a perfect crystal, relaxed in r²SCAN+rVV10 in VASP, 2 runs (2 atoms): 97 to 293 s each on 32 vCPUs (AMD EPYC, Intel Xeon).", "a reference gas, relaxed in r²SCAN in VASP, with its vibrations, 2 runs (2 atoms): 197 to 351 s each on 16 vCPUs (AMD EPYC).", "a reference gas, relaxed in PBEsol in VASP, with its vibrations, 2 runs (2 atoms): 131 to 195 s each on 16 vCPUs (AMD EPYC).", "a reference gas, relaxed in RPBE in VASP, with its vibrations, 2 runs (2 atoms): 90 to 185 s each on 16 vCPUs (AMD EPYC).", "a reference gas, relaxed in r²SCAN+rVV10 in VASP, with its vibrations, 2 runs (2 atoms): 550 to 1,448 s each on 16 vCPUs (AMD EPYC).", "single points in r²SCAN and r²SCAN+rVV10 in VASP, with Bader charges by critic2, and r²SCAN's levels on the fine mesh, 4 runs (128 to 129 atoms): 4,487 to 7,371 s each on 32 vCPUs (AMD EPYC, Intel Xeon).", "a PBEsol single point in VASP, on the coarse mesh, 4 runs (128 to 129 atoms): 783 to 1,195 s each on 16 vCPUs (AMD EPYC, Intel Xeon).", "a RPBE single point in VASP, on the coarse mesh, 4 runs (128 to 129 atoms): 791 to 2,086 s each on 16 vCPUs (AMD EPYC, Intel Xeon).", "a search for forms and paths with the learned potential PET-OMat-S 1.0, which only proposes structures (129 atoms): 519 s on 8 vCPUs (AMD EPYC).", "a search for forms and paths with the learned potential PET-MAD-S 1.6, which only proposes structures (129 atoms): 432 s on 8 vCPUs (AMD EPYC).", "the choice of the next runs, with any further paths from the learned potential PET-OMat-S 1.0, 3 runs: 1 to 2 s each on 4 vCPUs (AMD EPYC, Intel Xeon).", "a r²SCAN single point in VASP, to screen a proposed structure, 3 runs (129 atoms): 1,507 to 1,556 s each on 16 vCPUs (AMD EPYC).", "a r²SCAN relaxation in VASP, with the guest's force constants (129 atoms): 2,951 s on 32 vCPUs (AMD EPYC).", "a r²SCAN search for a saddle in VASP, with the guest's force constants and a descent to its ends, 2 runs (129 atoms): 4,914 to 8,104 s each on 32 vCPUs (AMD EPYC).", "PBEsol single points in VASP, with and without spin, 2 runs (129 atoms): 2,042 to 2,564 s each on 16 vCPUs (AMD EPYC, Intel Xeon)."]}